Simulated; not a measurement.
{"formula": "RbYW2O8", "space_group": "C2/c", "property": "relaxed structure and formation energy", "method": {"name": "r²SCAN", "program": "dft", "known_error": "On oxides and halides in our tests, it missed measured formation enthalpies by 0.07 eV per atom and volumes by 1% on average. Its competing phases and elements may have used any of our builds. Put on one zero, their energies agreed within 0.13 meV per atom in nine of ten, but about one magnetic run in fifty ended in another state."}, "notes": ["A learned potential took the relaxation's first steps, and DFT finished it. No distortion of lower symmetry was looked for, except any that an order of spins or orbitals brings, so the crystal may be unstable against one.", "The values with spin–orbit coupling rest on a further run, with no atom moved. All the others leave it out.", "The hull is built from a list of measured and predicted phases of these elements, in the same method. Most of those were relaxed by a learned potential and then loosely by DFT, which in a few left the potential's cell as it was.", "In our tests the cohesive energies of 22 transition metals missed by 0.4 eV per atom on average, and a compound carries its elements' errors in proportion.", "A label such as O1 counts that element's sites, in the structure's order.", "The formation energy is relative to bcc Rb, hcp Y (ferromagnetic in r²SCAN, unlike the real metal; the moments lower that metal by about 40 meV per Y atom), bcc W and O₂ molecules.", "The relaxed crystal is itself among the listed phases, one from the Materials Project.", "In a wide-gap oxide of Ti, V, Nb, Ta, Mo or W, the gap in r²SCAN is typically 0 to 15% below the measured edge of absorption, by our tests."], "caution": "Some of these results are doubtful; see the notes after them.", "values": {"formation_energy_eV_per_atom": -2.774, "energy_above_hull_meV_per_atom": 0, "cohesive_energy_eV_per_atom": 6.4, "band_gap_eV": 4.09, "gap_is_direct": true, "least_direct_gap_eV": 4.09, "density_g_per_cm3": 6.94, "volume_Å3_per_atom": 13.37, "magnetic_order": "none", "formation_energy_with_spin_orbit_eV_per_atom": -2.765, "band_gap_with_spin_orbit_eV": 4.06, "least_direct_gap_with_spin_orbit_eV": 4.06, "dimensions_of_bonding": 3, "is_polar": false, "nearest_neighbours_Å": {"W–O": 1.78, "Y–O": 2.28, "Rb–O": 2.86}, "neighbours": {"Rb": "12 O at 2.86 to 3.36 Å [2 more O at 3.88 Å]", "Y": "8 O (6 at 2.28 to 2.36 and 2 at 2.73 Å)", "W": "6 O at 1.78 to 2.29 Å [WO₆ octahedron, uneven bonds, angles 73 to 104°]", "O1": "2 W at 1.97 and 2.09 Å, 1 Y at 2.29 Å and 1 Rb at 3.06 Å", "O2": "1 W at 1.79 Å, 1 Y at 2.28 Å and 2 Rb at 2.95 and 3.36 Å", "O3": "2 W at 1.78 and 2.29 Å (136° apart) and 2 Rb at 2.86 Å", "O4": "1 W at 1.83 Å, 2 Y at 2.36 and 2.73 Å and 1 Rb at 3.10 Å"}, "shortest_distances_of_other_pairs_Å": {"W–W": 3.27, "Y–W": 3.58, "Rb–W": 3.7, "Rb–Y": 3.79}, "lowest_mixture_of_other_formulas": [{"formula": "Rb2W4O13", "space_group": "P1", "share_of_atoms": 0.396, "formation_energy_eV_per_atom": -2.375, "structure_is_by_analogy": true}, {"formula": "Y2WO6", "space_group": "P2/c", "share_of_atoms": 0.375, "formation_energy_eV_per_atom": -3.321, "structure_is_from": "the Materials Project"}, {"formula": "Rb2W2O7", "space_group": "P2_1/c", "share_of_atoms": 0.229, "formation_energy_eV_per_atom": -2.39, "structure_is_from": "the Materials Project"}], "energy_above_that_mixture_meV_per_atom": -41}, "structure": {"cell": {"a": 10.685, "b": 10.447, "c": 7.563, "beta": 130.53}, "sites": [["Rb", "4e", 0, 0.1978, 0.25], ["Y", "4e", 0, 0.7725, 0.25], ["W", "8f", 0.1952, 0.4989, 0.7316], ["O", "8f", 0.0229, 0.3921, 0.9694], ["O", "8f", 0.1292, 0.0806, 0.6947], ["O", "8f", 0.1887, 0.4284, 0.4385], ["O", "8f", 0.2243, 0.1572, 0.1283]], "relaxed_in": "r²SCAN", "before_relaxation": {"source": "a calculated one from the Materials Project", "space_group": "C2/c", "cell": {"a": 10.926, "b": 10.674, "c": 7.507, "beta": 130.12}, "sites": [["Rb", "4e", 0, 0.1996, 0.25], ["Y", "4e", 0, 0.7758, 0.25], ["W", "8f", 0.1942, 0.4947, 0.7187], ["O", "8f", 0.0196, 0.3899, 0.9665], ["O", "8f", 0.1309, 0.0847, 0.6921], ["O", "8f", 0.1872, 0.4334, 0.4405], ["O", "8f", 0.218, 0.1567, 0.1248]]}}, "notes_on_the_results": {"notes": ["Through its 8 O, Y shares edges with 2 Y and 2 W, and corners with 6 W. Through its 6 O, W shares edges with 1 Y and 1 W, and corners with 3 Y and 2 W (W–O–W 136°). That count leaves out Rb.", "Learned potentials relaxed some other structures of this formula and put them higher, and DFT didn't calculate them, so one may still be lower. The nearest is in space group C2/m, and is estimated to lie about 30 meV per atom higher.", "No moments survive from a start with parallel spins.", "The band gap is direct, at a point near k = (0, 0.39, 0). Here k is in the reciprocal axes of the conventional cell."]}, "run_times": {"relaxation_and_ground_state": ["The learned potential PET-MAD, first guess at the structure, which DFT may not use (24 atoms): 15 s on 4 vCPUs (AMD EPYC).", "r²SCAN single point, 2 runs (24 atoms, 3×3×3 k-mesh): 12 s and 20 s (spin-polarised) on 4 vCPUs (Intel Xeon).", "r²SCAN single point (24 atoms, 5×5×5 k-mesh): 10 s on 16 vCPUs (Intel Xeon).", "r²SCAN relaxation (24 atoms, 3×3×3 k-mesh, 7 steps): 9 s on 16 vCPUs (Intel Xeon).", "r²SCAN single point with band energies (24 atoms, 3×3×3 k-mesh, bands at 76 k-points): 10 s on 16 vCPUs (Intel Xeon).", "r²SCAN single point with band energies (24 atoms, 3×3×3 k-mesh, bands at 17 k-points): 23 s on 4 vCPUs (Intel Xeon).", "r²SCAN+SOC single point with band energies (24 atoms, 3×3×3 k-mesh, bands at 11 k-points): 19 s on 16 vCPUs (Intel Xeon).", "Together these used 17 vCPU-minutes."]}}